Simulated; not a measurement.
{"material": "amorphous Sn₅₈Zr₂₆In₁₆ oxide", "family": "amorphous oxide semiconductors", "design": {"base": "Sn", "second": "Zr", "second_percent": 26, "third": "In", "third_percent": 16, "fourth": null, "fourth_percent": 0}, "nominal_atomic_percent": {"In": 5.48, "O": 65.75, "Sn": 19.86, "Zr": 8.9}, "method": "One cell of this glass, which learned potentials quenched from the melt and DFT then relaxed. One cell's values scatter about the glass's. Springs kept the hot anions from pairing. So fast a quench leaves more disorder than a real glass has, and the composition may really crystallise or unmix. VASP then calculated the cells in r²SCAN+rVV10 at one k-point, without spin. A cell counts as relaxed if no force is over 0.15 eV/Å. A learned potential proposes how the ions follow a strain or a field, and directions in which it slides are pinned. That can leave one cell's modulus a fifth too high. The moduli are Voigt's averages, an upper bound. Neighbours are counted within 1.32 times the cation's usual distance to its three nearest anions, and their means are over the cations. The mean bond length averages each kind of bond's median. The formation energy is from the elements' crystals and molecules, whose runs had their own cutoff and k-meshes, with no correction. The electrons' responses are plain r²SCAN's. ε∞ is from our DFT code, by perturbation theory on a 3×3×3 mesh, with the cells as VASP had relaxed them. The ions' part of κ is VASP's, with Born charges from a finite field at one k-point. The spectrum is VASP's, of independent electrons on a 3×3×3 mesh, with the empty bands raised by HSE06's shift. Tauc's line is fitted where α is 30,000 to 200,000 per cm, and no gap is given where it ends well below the cells' lowest transitions. The index is at 633 nm, from our DFT code's ε∞, with that spectrum's dispersion.", "check_against_measurements": {"summary": "Against measurements on dense films and bulk glasses of oxides and oxynitrides, this method's mean error, and its root-mean-square error in a change, were: density 1% low and 5% (45 cases); Young's modulus 18% low and 21% (29 cases); index 1% high and 3% (34 cases); dielectric constant κ 3% low and 37% (76 cases); Tauc gap 13% low and 23% (31 cases, and 1 with no value). Over amorphous materials of all sorts, they were 1% high and 2% for 50 bond lengths, and 1% high and 13% for 53 coordination numbers. No formation energy or thermal conductivity was compared. Those cases had ε∞ from VASP's finite field at one k-point, so the index and κ with our DFT code's ε∞ haven't been compared with measurements.", "properties": {"density": {"bar": "met", "least_change_taken_as_resolved": "12%"}, "Young's modulus": {"bar": "missed, with an error in a change of 21% (23% among films), against a bar of 11% and 64% for predicting no change", "least_change_taken_as_resolved": "26%"}, "refractive index": {"bar": "missed, with an error in a change of 4.1% among films, against a bar of 3.5% and 19% for predicting no change", "least_change_taken_as_resolved": "7%"}, "dielectric constant κ": {"bar": "missed, with an error in a change of 37% (45% among films), against a bar of 15% and 90% for predicting no change", "least_change_taken_as_resolved": "57%"}, "mean bond length": {"bar": "missed, with an error in a change of 2.7% among films, against a bar of 2% and 22% for predicting no change", "least_change_taken_as_resolved": "4%"}, "mean coordination number": {"bar": "missed, with an error in a change of 13% (15% among films), against a bar of 10% and 69% for predicting no change", "least_change_taken_as_resolved": "17%"}}}, "atoms_in_the_cell": {"In": 6, "O": 67, "Sn": 20, "Zr": 9}, "density_g_per_cm3": 6.304, "youngs_modulus_gpa": 125.549, "mean_coordination": 6.114, "mean_bond_length_angstrom": 2.104, "formation_energy_ev_per_atom": -2.231, "static_dielectric_constant": 18.127, "refractive_index": 2.139, "tauc_gap_ev": 3.034, "bulk_modulus_gpa": 113.581, "shear_modulus_gpa": 47.709, "electronic_dielectric_constant": 4.388, "hse06_gap_between_levels_at_gamma_ev": 2.746, "failures": [], "structure_from_the_learned_potential": {"cubic_cell_side_angstrom": 10.938, "positions_angstrom": {"In": [[8.377, 2.852, 3.154], [1.345, 9.154, 7.934], [8.408, 1.678, 0.218], [4.53, 5.175, 3.094], [9.876, 6.062, 2.162], [4.018, 4.587, 9.732]], "O": [[10.814, 7.151, 0.422], [2.675, 5.619, 3.664], [1.523, 9.582, 3.829], [5.69, 2.219, 6.732], [3.826, 8.341, 4.947], [5.556, 8.355, 0.689], [4.974, 7.404, 9.078], [2.714, 6.617, 6.381], [10.417, 9.584, 0.391], [7.616, 0.808, 7.592], [5.811, 5.763, 4.723], [5.004, 5.412, 7.505], [2.738, 3.128, 10.704], [9.02, 1.124, 2.074], [2.456, 5.293, 8.706], [1.142, 3.222, 5.55], [8.924, 4.214, 1.596], [2.046, 8.3, 9.729], [9.881, 3.994, 4.182], [3.138, 6.126, 0.093], [3.42, 4.001, 6.172], [1.647, 2.665, 2.703], [6.724, 2.839, 1.476], [8.145, 6.582, 3.218], [9.7, 2.453, 7.156], [6.729, 8.684, 3.63], [0.683, 6.89, 8.082], [2.639, 8.491, 1.414], [3.765, 0.515, 3.743], [3.939, 1.297, 1.092], [8.387, 3.308, 9.798], [8.859, 8.842, 6.416], [6.7, 1.07, 10.093], [7.58, 3.057, 5.098], [8.07, 6.538, 0.478], [8.59, 0.044, 4.897], [1.172, 2.931, 8.162], [8.518, 6.799, 8.791], [3.371, 9.274, 7.348], [4.697, 2.562, 9.147], [8.011, 9.066, 1.136], [6.757, 1.124, 3.698], [2.488, 0.574, 6.244], [10.184, 8.842, 8.777], [7.658, 9.372, 9.455], [7.298, 4.282, 7.41], [0.694, 5.776, 5.29], [1.243, 0.085, 1.505], [6.35, 0.008, 1.637], [8.68, 6.172, 5.883], [10.267, 4.922, 7.491], [4.409, 10.172, 10.13], [5.754, 10.407, 5.856], [6.342, 7.575, 6.786], [0.223, 4.688, 10.307], [9.801, 9.446, 3.204], [1.811, 0.3, 9.423], [6.152, 4.741, 9.871], [0.42, 7.282, 3.134], [0.49, 8.389, 5.977], [5.844, 5.739, 1.652], [10.731, 10.732, 7.05], [0.272, 0.857, 4.611], [4.894, 3.241, 3.714], [0.664, 4.913, 2.031], [10.759, 2.247, 10.926], [9.54, 0.602, 9.57]], "Sn": [[7.221, 7.247, 4.988], [9.03, 4.092, 6.086], [10.394, 9.932, 5.063], [7.255, 4.623, 0.601], [3.857, 10.274, 5.519], [6.879, 7.513, 1.919], [6.688, 6.135, 8.347], [6.974, 1.003, 5.692], [4.31, 7.495, 7.088], [9.872, 7.172, 7.208], [3.778, 8.122, 10.724], [5.217, 1.59, 2.529], [1.02, 4.295, 3.907], [6.315, 10.094, 10.775], [1.152, 3.473, 0.817], [1.302, 6.399, 9.986], [8.914, 10.294, 8.04], [1.8, 0.696, 3.315], [0.284, 0.291, 10.657], [10.293, 3.413, 8.937]], "Zr": [[3.584, 1.175, 10.146], [6.648, 2.486, 8.557], [9.128, 8.152, 10.48], [8.008, 10.426, 2.923], [1.703, 4.855, 6.903], [5.298, 4.044, 5.896], [0.855, 1.592, 6.639], [0.788, 8.844, 1.887], [1.908, 7.428, 4.617]]}}, "structure_relaxed_by_dft": {"cubic_cell_side_angstrom": 10.929, "positions_angstrom": {"In": [[8.39, 2.851, 3.144], [1.349, 9.142, 7.935], [8.382, 1.654, 0.212], [4.532, 5.198, 3.075], [9.884, 6.051, 2.186], [4.02, 4.586, 9.771]], "O": [[10.804, 7.139, 0.437], [2.679, 5.627, 3.671], [1.526, 9.581, 3.839], [5.677, 2.232, 6.717], [3.831, 8.333, 4.943], [5.55, 8.354, 0.702], [4.969, 7.379, 9.09], [2.701, 6.634, 6.401], [10.422, 9.563, 0.364], [7.605, 0.813, 7.58], [5.822, 5.79, 4.704], [5.004, 5.411, 7.471], [2.74, 3.12, 10.725], [9.022, 1.127, 2.074], [2.472, 5.287, 8.724], [1.121, 3.221, 5.566], [8.933, 4.219, 1.598], [2.049, 8.286, 9.73], [9.882, 4.007, 4.173], [3.14, 6.115, 0.138], [3.406, 4.019, 6.117], [1.648, 2.658, 2.716], [6.72, 2.84, 1.462], [8.159, 6.608, 3.223], [9.686, 2.446, 7.159], [6.722, 8.696, 3.618], [0.681, 6.868, 8.095], [2.643, 8.498, 1.429], [3.764, 0.523, 3.747], [3.929, 1.263, 1.089], [8.375, 3.32, 9.807], [8.822, 8.799, 6.373], [6.68, 1.067, 10.061], [7.574, 3.05, 5.076], [8.058, 6.528, 0.455], [8.574, 0.038, 4.885], [1.169, 2.912, 8.181], [8.516, 6.79, 8.772], [3.372, 9.27, 7.352], [4.676, 2.565, 9.133], [8.018, 9.05, 1.123], [6.724, 1.093, 3.694], [2.487, 0.573, 6.25], [10.165, 8.827, 8.741], [7.645, 9.354, 9.437], [7.304, 4.281, 7.399], [0.698, 5.775, 5.301], [1.215, 0.093, 1.512], [6.368, 0.025, 1.604], [8.665, 6.154, 5.877], [10.261, 4.911, 7.489], [4.395, 10.156, 10.1], [5.737, 10.402, 5.9], [6.344, 7.582, 6.796], [0.217, 4.681, 10.31], [9.801, 9.447, 3.189], [1.8, 0.284, 9.398], [6.152, 4.723, 9.849], [0.427, 7.282, 3.138], [0.479, 8.373, 5.98], [5.863, 5.724, 1.636], [10.696, 10.721, 7.035], [0.265, 0.862, 4.611], [4.895, 3.258, 3.688], [0.682, 4.913, 2.041], [10.744, 2.242, 10.921], [9.521, 0.595, 9.559]], "Sn": [[7.239, 7.29, 5.0], [9.027, 4.081, 6.075], [10.385, 9.923, 5.054], [7.277, 4.611, 0.576], [3.85, 10.265, 5.516], [6.886, 7.504, 1.912], [6.686, 6.121, 8.331], [6.959, 1.0, 5.684], [4.315, 7.491, 7.093], [9.878, 7.153, 7.185], [3.776, 8.114, 10.732], [5.208, 1.596, 2.516], [1.036, 4.292, 3.918], [6.3, 10.082, 10.746], [1.14, 3.463, 0.83], [1.304, 6.389, 9.997], [8.886, 10.279, 8.021], [1.799, 0.697, 3.319], [0.277, 0.295, 10.642], [10.279, 3.413, 8.936]], "Zr": [[3.571, 1.167, 10.126], [6.624, 2.493, 8.545], [9.125, 8.13, 10.462], [7.994, 10.414, 2.911], [1.714, 4.851, 6.915], [5.292, 4.056, 5.86], [0.844, 1.585, 6.647], [0.779, 8.845, 1.885], [1.918, 7.424, 4.616]]}}, "run_times": ["r²SCAN response to a field in our DFT code, 4 runs (97 to 102 atoms): 27 to 35 s each on one H100."]}